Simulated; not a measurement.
{"formula": "Fr2PtI6", "space_group": "Fm-3m", "property": "spin–orbit splittings at the band edges", "method": {"name": "r²SCAN with spin–orbit coupling", "program": "dft", "known_error": "In our tests on 11 semiconductors with no atom heavier than tellurium, r²SCAN's split-off energies were typically 5% under the measured ones (in Carrier and Wei, arXiv:cond-mat/0403409), while its gaps are usually too narrow, and its spin splittings have had only one test against measurement (Sakano et al., arXiv:1205.3005)."}, "notes": ["The bands, and so the gap, were made self-consistent with spin–orbit coupling, with no atom moved.", "The crystal has an inversion, which with time reversal keeps every level twofold, so no band's spins are split.", "The remaining notes are on the crystal's structure and ground state.", "Nearly all the compounds of Fr from which the hull is built are copies of like elements' compounds, so a missing competing phase is likelier than usual.", "With spin–orbit coupling a gap in r²SCAN+rVV10 is usually too narrow, so it needn't be nearer the real one than the gap without."], "caution": "Some of these results are doubtful; see the notes after them.", "values": {"r²SCAN_gap_without_the_coupling_eV": 0.67, "r²SCAN_gap_with_the_coupling_eV": 0.57, "valence_top_at": "Γ", "conduction_bottom_at": "X", "valence_spin_splitting_meV": 0, "valence_spin_splitting_coefficient_α_eV_Å": 0, "conduction_spin_splitting_meV": 0, "conduction_spin_splitting_coefficient_α_eV_Å": 0}, "structure": {"cell": {"a": 11.431}, "sites": [["Fr", "8c", 0.25, 0.25, 0.25], ["Pt", "4a", 0, 0, 0], ["I", "24e", 0.236, 0, 0]], "relaxed_in": "r²SCAN+rVV10", "starting_structure": "a guess, made by putting other elements into another crystal's structure, with its cell estimated from like compounds, by learned potentials and a fit to DFT's volumes"}, "ground_state": {"method": "r²SCAN+rVV10", "program": "dft", "energy_above_hull_meV_per_atom": 0, "magnetic_order": "none"}, "notes_on_the_results": {"notes": ["In so narrow a gap the coupling may have inverted the bands, which this calculation doesn't check.", "Without the coupling, the valence edge at Γ is a threefold level. With it, the second pair of levels there lies under 1 meV lower than the first, and the third 64 meV lower. The closest fit to one threefold level has a split-off energy of 64 meV. That doesn't count as a value, since without the coupling another level lies only 293 meV beyond it, and may be among those pairs.", "Without the coupling, the conduction edge isn't a threefold level that lies clear of the other bands, so it gets no split-off energy.", "The remaining notes are on the crystal's structure and ground state.", "In our tests on compounds of Rh, Ir, Pd, Pt or Au with oxygen or a halogen, so narrow a gap in r²SCAN+rVV10 was typically 45 to 65% narrower than HSE06's, which may itself be too wide."]}, "run_times": {"this_property": ["r²SCAN single point, 2 runs (9 atoms): 12 s (3×3×3 k-mesh) and 18 s (5×5×5 k-mesh) on 4 vCPUs (Intel Xeon).", "r²SCAN single point with band energies, 3 runs (9 atoms, 4×4×4 k-mesh): from 18 s (bands at 12 k-points) to 33 s (bands at 33 k-points) on 4 vCPUs (Intel Xeon), summing to 73 s.", "r²SCAN+SOC single point with band energies (9 atoms, 4×4×4 k-mesh, with a search for the band edges over many further k-points): 2.3 min on 16 vCPUs (Intel Xeon).", "Together these used 44 vCPU-minutes."]}}